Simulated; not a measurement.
{"formula": "RbK2PdF5", "space_group": "P4/mbm", "property": "surface energy and band edges", "of": {"face": "(1 0 0)", "termination": "K, with 2 F at 0.25 Å beneath it as cut"}, "method": {"name": "r²SCAN on a slab, with HSE06 for the band edges that are marked so", "program": "dft", "known_error": "In our tests on ten faces, ionisation energies were on average 0.4 eV off in HSE06 and 0.8 in r²SCAN, and up to 1.1 and 1.7 too low (MgO), and seven faces' affinities 0.3 and 0.4 eV off on average, and up to 0.9 and 1.2; the surface energy is untested."}, "notes": ["The band edges are the crystal's own, and leave out the face's states in the gap.", "The cut breaks 13.5 K–F (2.59 to 2.65 Å) and 9.0 Rb–F (3.10 Å) bonds per nm², for the two new faces together.", "The slab is bare and stoichiometric. A learned potential (PET-OMat) chose its cut and starting positions, from which r²SCAN relaxed it, with its middle held. A reconstruction may have been missed.", "The remaining notes are on the crystal's structure and ground state.", "In our tests on compounds of Rh, Ir, Pd, Pt or Au with oxygen or a halogen, the gap in r²SCAN was typically 30 to 50% narrower than HSE06's, which may itself be too wide."], "structure": {"cell": {"a": 7.154, "c": 6.215}, "sites": [["Rb", "2a", 0, 0, 0], ["K", "4h", 0.1725, 0.6725, 0.5], ["Pd", "2d", 0, 0.5, 0], ["F", "2b", 0, 0, 0.5], ["F", "8k", 0.363, 0.863, 0.2224]], "relaxed_in": "r²SCAN", "starting_structure": "a calculated one from the Materials Project", "slab": {"atoms": 54, "thickness_A": 21.5, "surface_cell": {"a": 6.22, "b": 7.15, "gamma": 90.0}}}, "values": {"surface_energy_J_per_m2": 0.36, "ionisation_energy_eV": 5.63, "electron_affinity_eV": 2.84, "ionisation_energy_hse06_eV": 6.75, "electron_affinity_hse06_eV": 2.05, "gap_at_face_eV": 2.62, "filled_surface_states_above_valence_top_eV": 0.16, "tensile_surface_stress_averaged_over_directions_N_per_m": 0.1, "outer_atoms_move_out_from_slab_middle_A": {"K": -0.15}}, "ground_state": {"method": "r²SCAN", "program": "dft", "energy_above_hull_meV_per_atom": 0, "magnetic_order": "none"}, "run_times": {"this_property": ["The learned potential PET-OMat, first guess at the structure, which DFT may not use (18 atoms): 10 s on 4 vCPUs (AMD EPYC).", "The learned potential PET-OMat, screening and relaxations of candidate slabs, 4 runs (at most 128 atoms): from 75 s (1 face) to 8.4 min (12 faces) on 16 vCPUs, summing to 16 min.", "r²SCAN relaxation in a fixed cell, 6 runs (cell with vacuum): from 37 s (54 atoms, 9 k-points, 4 steps) to 83 s (90 atoms, 6 k-points, 6 steps) on 16 vCPUs (Intel Xeon), summing to 5.5 min.", "r²SCAN single point, 6 runs: from 19 s (18 atoms, 48 k-points) to 74 s (54 atoms, 4 k-points, cell with vacuum) on 4 vCPUs (Intel Xeon), summing to 4.1 min.", "r²SCAN single point, 7 runs (cell with vacuum): from 26 s (54 atoms, 4 k-points) to 2.6 min (90 atoms, 9 k-points) on 16 vCPUs, summing to 6.9 min.", "r²SCAN single point with band energies, 3 runs (cell with vacuum): from 66 s (54 atoms, 12 k-points, bands at 16 k-points) to 2.7 min (90 atoms, 9 k-points, bands at 17 k-points) on 16 vCPUs, summing to 5.0 min.", "r²SCAN single point with band energies, 2 runs (18 atoms, 36 k-points, bands at 1 k-point): 13 s each on 4 vCPUs (Intel Xeon).", "HSE06 single point with band energies (18 atoms, 36 k-points, bands at 2 k-points): 21 s on 16 vCPUs (Intel Xeon).", "HSE06 single point, 3 runs (4 k-points, cell with vacuum): from 41 s (36 atoms) to 82 s (54 atoms) on 16 vCPUs (Intel Xeon), summing to 3.4 min.", "Together these used 10 vCPU-hours.", "These runs were for 3 cuts of its faces together."]}}